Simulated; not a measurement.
{"material": "amorphous Hf₀.₉Al₀.₁O₁.₉₅ on 4H-SiC", "family": "amorphous insulators on GaN and silicon carbide", "design": {"channel": "4H-SiC", "host": "Hf", "guest": "Al", "share": 0.1, "nitrogen": 0}, "what": "one cell of amorphous Hf₀.₉Al₀.₁O₁.₉₅", "formula": "Al4Hf31O68", "method": "Quenched from the melt with the learned potential PET-MAD, which also gave the vibrations, and relaxed with its cell in r²SCAN (our DFT code). The gap with vibrations is from one snapshot, so its difference from the gap at rest is noisy. A gap is at Γ. It passes over one filled level for every 20 anions, and up to as many empty ones that are spread over fewer than ten atoms. The optical permittivity is from r²SCAN in VASP.", "check_against_measurements": {"summary": "Barriers for holes were compared with 18 photoemission values from three groups, mostly of simple oxides on GaN. A change of insulator within one group's values was 0.63 eV off, against 1.03 eV for predicting no change, but among the metal oxides alone it was hardly better than predicting no change. Barriers for electrons failed the same check (1.6 eV off, no better than no change), and oxynitrides, the interface's own dipole and the other properties are unchecked.", "properties": {"barrier for holes": {"bar": "missed, with an error in a change of 0.63 eV, where 0.5 was allowed and predicting no change gives 1.03", "least_change_taken_as_resolved": "0.65 eV"}}, "failed": {"barrier for electrons": "an error in a change of 1.63 eV, against a bar of 0.50 and 1.60 for predicting no change"}}, "known_limit": "Against 12 measured cases on GaN and SiC, ten of this method's conduction edges were within about 0.8 eV, as often high as low. MgO's was about 3 eV too low, and that of an oxide of Al and Ti 1.5 eV too high. So a change in the barrier for electrons between insulators was no better than predicting none.", "caveats": ["By our own rule, a cell is partly crystallised if its cations' strongest Bragg peak is over half a perfect crystal's. Glassy ones have 0.15 to 0.4 of it, and some lie between.", "The hybrid's gaps of these glasses can miss those of real films by about 2 eV either way. Silica's is 9.9 eV against a measured 8.9 (Afanas'ev and Stesmans, 2000), and MgO's barriers on GaN are 2.3 eV for holes and 0.1 for electrons, against a measured 1.2 and 2.8 (Supardan and colleagues, 2019)."], "quench_ps": 14.1, "partly_crystallised": false, "density_g_cm3": 8.626, "optical_permittivity_zz": 4.134, "gap_ev": {"r2scan": 4.695, "hse06": 5.797, "dielectric_dependent_pbe0": 6.482, "dielectric_dependent_pbe0_with_vibrations": 6.07}, "cations": {"Al": {"anions_around": 4.75, "median_bond_angstrom": 1.837}, "Hf": {"anions_around": 6.419, "median_bond_angstrom": 2.112}}, "largest_force_left_ev_angstrom": 0.04, "structure_from_learned_potential": {"lattice_angstrom": [[10.914, 0.0, 0.0], [0.0, 10.914, 0.0], [0.0, 0.0, 10.914]], "sites_fractional": [["O", 0.6304, 0.6241, 0.4966], ["Hf", 0.9195, 0.5708, 0.6709], ["Hf", 0.4341, 0.7458, 0.6278], ["Hf", 0.2143, 0.8952, 0.0473], ["O", 0.8133, 0.3795, 0.8886], ["O", 0.3704, 0.8062, 0.1208], ["O", 0.6336, 0.1779, 0.0859], ["Hf", 0.9745, 0.107, 0.1161], ["Hf", 0.246, 0.214, 0.9902], ["Hf", 0.4518, 0.4439, 0.1836], ["O", 0.4125, 0.5384, 0.6459], ["O", 0.3826, 0.2878, 0.0978], ["Hf", 0.3439, 0.035, 0.7545], ["Hf", 0.8041, 0.2741, 0.7303], ["O", 0.1406, 0.3046, 0.8448], ["O", 0.7872, 0.8074, 0.434], ["O", 0.2436, 0.9362, 0.8658], ["O", 0.2072, 0.7165, 0.9679], ["Hf", 0.7174, 0.3138, 0.1837], ["O", 0.9503, 0.1592, 0.7436], ["Hf", 0.5565, 0.7861, 0.0897], ["Al", 0.996, 0.1331, 0.4114], ["O", 0.3542, 0.2114, 0.8318], ["O", 0.2417, 0.377, 0.6164], ["O", 0.0444, 0.901, 0.7017], ["O", 0.0054, 0.4438, 0.3208], ["O", 0.7489, 0.5787, 0.765], ["Hf", 0.7453, 0.9568, 0.331], ["O", 0.8807, 0.0254, 0.4617], ["Hf", 0.0262, 0.6341, 0.3401], ["O", 0.0978, 0.9724, 0.1757], ["O", 0.9077, 0.5774, 0.4798], ["Hf", 0.7044, 0.6577, 0.3346], ["O", 0.5485, 0.293, 0.2705], ["O", 0.8552, 0.7486, 0.6673], ["O", 0.989, 0.2621, 0.5116], ["O", 0.885, 0.2873, 0.1077], ["Hf", 0.9381, 0.6751, 0.0417], ["O", 0.6608, 0.8471, 0.9394], ["O", 0.31, 0.483, 0.9], ["O", 0.6739, 0.8146, 0.2292], ["O", 0.313, 0.0628, 0.0806], ["Hf", 0.3707, 0.3914, 0.7664], ["O", 0.5555, 0.6695, 0.7485], ["O", 0.0029, 0.8334, 0.9449], ["O", 0.6181, 0.4349, 0.0834], ["Al", 0.1313, 0.8961, 0.3167], ["O", 0.8545, 0.0139, 0.2091], ["O", 0.4746, 0.1089, 0.5814], ["Al", 0.3324, 0.6159, 0.9889], ["O", 0.5271, 0.6374, 0.2409], ["O", 0.2202, 0.1192, 0.6312], ["Hf", 0.3255, 0.702, 0.2824], ["O", 0.3773, 0.4301, 0.3438], ["O", 0.3158, 0.5627, 0.1428], ["O", 0.8928, 0.6857, 0.2233], ["O", 0.3889, 0.6785, 0.4607], ["O", 0.5956, 0.0568, 0.3365], ["O", 0.3507, 0.9148, 0.6086], ["Hf", 0.3167, 0.4988, 0.4908], ["O", 0.9747, 0.3967, 0.719], ["O", 0.5984, 0.8646, 0.6359], ["O", 0.1467, 0.7513, 0.2211], ["O", 0.7681, 0.6433, 0.0013], ["O", 0.5407, 0.9743, 0.094], ["Hf", 0.9974, 0.4087, 0.9203], ["Hf", 0.6064, 0.5098, 0.6327], ["Hf", 0.1028, 0.2603, 0.667], ["Hf", 0.9603, 0.9966, 0.8433], ["O", 0.3017, 0.7271, 0.7449], ["O", 0.6821, 0.1683, 0.8185], ["Hf", 0.7026, 0.778, 0.7674], ["Hf", 0.8618, 0.392, 0.4305], ["O", 0.8454, 0.0538, 0.978], ["Hf", 0.6499, 0.5212, 0.9238], ["O", 0.0206, 0.2066, 0.2709], ["Hf", 0.6263, 0.0466, 0.6786], ["O", 0.3847, 0.1474, 0.355], ["O", 0.1126, 0.3057, 0.0711], ["Hf", 0.3051, 0.0353, 0.4721], ["O", 0.7509, 0.4782, 0.2981], ["O", 0.1978, 0.5889, 0.3835], ["Hf", 0.1323, 0.7496, 0.7925], ["O", 0.5132, 0.0118, 0.825], ["O", 0.5555, 0.4127, 0.7996], ["O", 0.0868, 0.0817, 0.9632], ["O", 0.7625, 0.2533, 0.3595], ["O", 0.7749, 0.4148, 0.5988], ["O", 0.7066, 0.1813, 0.5829], ["Hf", 0.6597, 0.0416, 0.9602], ["O", 0.1234, 0.033, 0.4201], ["O", 0.7882, 0.9578, 0.7527], ["O", 0.9989, 0.5039, 0.0841], ["Hf", 0.5691, 0.2181, 0.4481], ["Hf", 0.4692, 0.1278, 0.1841], ["Al", 0.0156, 0.3597, 0.1863], ["O", 0.0424, 0.805, 0.425], ["O", 0.9959, 0.5912, 0.8664], ["O", 0.2937, 0.886, 0.3533], ["O", 0.5248, 0.3694, 0.5376], ["O", 0.5007, 0.6317, 0.9844], ["O", 0.0822, 0.6464, 0.6511], ["Hf", 0.9302, 0.8685, 0.5504]]}, "structure_after_r2scan": {"lattice_angstrom": [[10.829, -0.242, -0.25], [-0.242, 10.928, 0.159], [-0.25, 0.159, 10.959]], "sites_fractional": [["O", 0.616, 0.6086, 0.5076], ["Hf", 0.9185, 0.5703, 0.6625], ["Hf", 0.4326, 0.7356, 0.6453], ["Hf", 0.2013, 0.8957, 0.0493], ["O", 0.904, 0.3213, 0.8985], ["O", 0.3639, 0.8134, 0.1227], ["O", 0.6271, 0.191, 0.0873], ["Hf", 0.9833, 0.1265, 0.1118], ["Hf", 0.2494, 0.2057, 0.9863], ["Hf", 0.4437, 0.4484, 0.1836], ["O", 0.4083, 0.5344, 0.6496], ["O", 0.3765, 0.2909, 0.1014], ["Hf", 0.3491, 0.0352, 0.7554], ["Hf", 0.8157, 0.2911, 0.7407], ["O", 0.1634, 0.2916, 0.8208], ["O", 0.7727, 0.8018, 0.448], ["O", 0.2437, 0.9311, 0.8642], ["O", 0.1869, 0.7151, 0.9733], ["Hf", 0.7123, 0.3279, 0.1887], ["O", 0.9525, 0.1576, 0.7301], ["Hf", 0.549, 0.7968, 0.1007], ["Al", 0.9883, 0.1234, 0.3842], ["O", 0.3625, 0.2044, 0.8394], ["O", 0.2321, 0.3775, 0.6022], ["O", 0.0324, 0.912, 0.7069], ["O", 0.9971, 0.453, 0.3041], ["O", 0.7446, 0.4693, 0.7836], ["Hf", 0.7539, 0.9573, 0.3406], ["O", 0.8901, 0.0083, 0.4795], ["Hf", 0.0211, 0.6406, 0.32], ["O", 0.0904, 0.9774, 0.1691], ["O", 0.9108, 0.5872, 0.4687], ["Hf", 0.6878, 0.6554, 0.3518], ["O", 0.5438, 0.2957, 0.2737], ["O", 0.8308, 0.7285, 0.681], ["O", 0.988, 0.2535, 0.488], ["O", 0.8757, 0.2932, 0.1309], ["Hf", 0.9523, 0.6704, 0.0152], ["O", 0.6546, 0.8573, 0.9591], ["O", 0.27, 0.4845, 0.8979], ["O", 0.6876, 0.8168, 0.2319], ["O", 0.3146, 0.0597, 0.0835], ["Hf", 0.3399, 0.388, 0.7686], ["O", 0.5814, 0.6463, 0.7616], ["O", 0.0078, 0.8403, 0.9387], ["O", 0.6109, 0.4533, 0.0866], ["Al", 0.1271, 0.9021, 0.3107], ["O", 0.8832, 0.0544, 0.2546], ["O", 0.4741, 0.0917, 0.5869], ["Al", 0.3168, 0.6205, 0.9807], ["O", 0.5175, 0.6522, 0.2494], ["O", 0.2263, 0.118, 0.6269], ["Hf", 0.3223, 0.7081, 0.2836], ["O", 0.3874, 0.444, 0.3481], ["O", 0.3093, 0.5639, 0.1381], ["O", 0.9011, 0.6824, 0.1843], ["O", 0.3833, 0.6871, 0.471], ["O", 0.6061, 0.0539, 0.3462], ["O", 0.3339, 0.8987, 0.6209], ["Hf", 0.3144, 0.5025, 0.4868], ["O", 0.9954, 0.404, 0.6951], ["O", 0.5854, 0.859, 0.6652], ["O", 0.1466, 0.7609, 0.2114], ["O", 0.7775, 0.6543, 0.9391], ["O", 0.545, 0.9818, 0.1088], ["Hf", 0.0553, 0.4195, 0.8986], ["Hf", 0.6035, 0.4846, 0.6404], ["Hf", 0.0964, 0.2446, 0.6429], ["Hf", 0.9578, 0.0066, 0.8428], ["O", 0.3078, 0.7087, 0.7729], ["O", 0.6929, 0.1747, 0.8221], ["Hf", 0.7077, 0.7849, 0.7977], ["Hf", 0.8689, 0.3941, 0.4263], ["O", 0.8478, 0.0497, 0.9932], ["Hf", 0.623, 0.5312, 0.9186], ["O", 0.0537, 0.2212, 0.262], ["Hf", 0.632, 0.0478, 0.6876], ["O", 0.3932, 0.1381, 0.3598], ["O", 0.1105, 0.2996, 0.0551], ["Hf", 0.3045, 0.026, 0.4764], ["O", 0.7415, 0.4889, 0.3033], ["O", 0.1941, 0.5909, 0.3742], ["Hf", 0.1367, 0.766, 0.7894], ["O", 0.5181, 0.0176, 0.8341], ["O", 0.5187, 0.4121, 0.8198], ["O", 0.093, 0.0813, 0.9621], ["O", 0.7562, 0.2608, 0.3634], ["O", 0.7809, 0.4207, 0.5825], ["O", 0.7101, 0.1789, 0.5861], ["Hf", 0.6594, 0.0535, 0.9716], ["O", 0.1253, 0.0345, 0.4106], ["O", 0.7843, 0.9572, 0.7691], ["O", 0.0197, 0.5041, 0.0629], ["Hf", 0.572, 0.2129, 0.4506], ["Hf", 0.4688, 0.1291, 0.1894], ["Al", 0.0231, 0.3684, 0.1745], ["O", 0.0254, 0.8093, 0.4015], ["O", 0.0107, 0.6006, 0.838], ["O", 0.2902, 0.8852, 0.3551], ["O", 0.5166, 0.3494, 0.5517], ["O", 0.4859, 0.6439, 0.9858], ["O", 0.0608, 0.695, 0.6285], ["Hf", 0.9352, 0.8412, 0.5535]]}, "run_times": ["r²SCAN and HSE06 on the channel's crystal in our DFT code (8 atoms): 8 s on 16 vCPUs (Intel Xeon).", "melt, quench and vibrations of the glass with PET-MAD, 6 runs (103 atoms): 2,058 to 2,235 s each on 4 vCPUs (AMD EPYC).", "r²SCAN relaxation of the glass in our DFT code, 6 runs (103 atoms): 117 to 565 s each on 16 vCPUs (AMD EPYC, Intel Xeon).", "levels of the glass in our DFT code, once with HSE06 and twice with dielectric-dependent PBE0, 6 runs (103 atoms): 446 to 1,844 s each on 16 vCPUs (AMD EPYC, Intel Xeon).", "melt and quench of the insulator on the channel with PET-MAD, 10 runs (283 atoms): 1,104 to 4,761 s each on 16 vCPUs (AMD EPYC, Intel Xeon).", "r²SCAN relaxation of the stack in our DFT code, 10 runs (379 atoms): 245 to 524 s each on 16 vCPUs (AMD EPYC, Intel Xeon)."]}